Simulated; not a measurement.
{"material": "amorphous Ga₂₆Te₆₅Se₉", "family": "selector and phase-change alloys", "design": {"base": "Te", "second": "Ga", "second_percent": 26, "third": "Se", "third_percent": 9, "fourth": null, "fourth_percent": 0}, "nominal_atomic_percent": {"Ga": 26.0, "Se": 9.0, "Te": 65.0}, "method": "One cell of this glass, which learned potentials quenched from the melt and DFT then relaxed. One cell's values scatter about the glass's. The melts were cooled under a load, which was chosen to bring six trial glasses near their measured densities. So fast a quench leaves more disorder than a real glass has, and the composition may really crystallise or unmix. The cells were relaxed in r²SCAN+rVV10 at one k-point, without spin, first by VASP and then more tightly by our DFT code, which moved this cell's atoms by up to 0.04 Å. The density, the neighbours, the spectrum and HSE06's levels are our DFT code's, of the cells as it left them. The moduli, the formation energy and any dielectric constant are VASP's, of the cells as VASP had left them. A cell counts as relaxed if no force is over 0.15 eV/Å. A learned potential proposes how the ions follow a strain or a field, and directions in which it slides are pinned. That can leave one cell's modulus a fifth too high. The moduli are Voigt's averages, an upper bound. Neighbours are counted within 0.4 Å of the sum of their covalent radii but not across four-membered rings, and their means are over the atoms. The mean bond length averages each kind of bond's median. The formation energy is from the elements' crystals and molecules, whose runs had their own cutoff and k-meshes, with no correction. The electrons' responses are plain r²SCAN's. The spectrum is our DFT code's, of independent electrons on a 2×2×2 mesh, with the empty bands raised by HSE06's shift. Tauc's line is fitted where α is 100,000 to 400,000 per cm. The index is at 1550 nm, from that spectrum alone. The index leaves out the defects' absorption, below the Tauc gap or under 0.25 eV in r²SCAN. From that cut up to the foot of the range of Tauc's fit, or to 0.2 eV above the cut if that is higher, ε₂ is capped by a curve of Tauc's form, (1 − cut/E)², which is scaled to meet the spectrum there, so that ε₂ falls to zero with no step. That shape is a choice. The cut, and the share of ε₂ that the cap keeps, are the whole glass's. A nearly gapless cell's index can be a fifth from the others'. In plain r²SCAN this cell's gap is 0.30 eV at Γ, but 0.07 eV on the spectrum's mesh, so a gap at Γ overstates its band gap.", "check_against_measurements": {"summary": "Against measurements on chalcogenide films and glasses, this method's mean error, and its root-mean-square error in a change, were: density 3% low and 4% (32 cases, and 1 with no value); Young's modulus 14% low and 20% (32 cases); index 7% high and 11% (18 cases); dielectric constant κ 4% high and 24% (8 cases, and 2 with no value); Tauc gap 22% low and 29% (27 cases). Over amorphous materials of all sorts, they were 1% high and 2% for 50 bond lengths, and 1% high and 13% for 53 coordination numbers. Between like materials the Tauc gap did no better than predicting no change. There were too few cases to judge dielectric constant κ. No formation energy or thermal conductivity was compared. The check didn't have the cap on the spectrum, or our DFT code's relaxation, spectra and levels, so the errors with those are untested.", "properties": {"density": {"bar": "met", "least_change_taken_as_resolved": "10%"}, "Young's modulus": {"bar": "missed, with an error in a change of 20%, against a bar of 13% and 44% for predicting no change", "least_change_taken_as_resolved": "22%"}, "refractive index": {"bar": "missed, with an error in a change of 11%, against a bar of 3.5% and 22% for predicting no change", "least_change_taken_as_resolved": "13%"}, "mean bond length": {"bar": "missed, with an error in a change of 2.7% among films, against a bar of 2% and 22% for predicting no change", "least_change_taken_as_resolved": "4%"}, "mean coordination number": {"bar": "missed, with an error in a change of 13% (15% among films), against a bar of 10% and 69% for predicting no change", "least_change_taken_as_resolved": "17%"}}, "failed": {"Tauc gap, between like materials": "an error in a change of 29%, against a bar of 9% and 24% for predicting no change"}}, "atoms_in_the_cell": {"Ga": 26, "Se": 9, "Te": 65}, "density_g_per_cm3": 5.334, "youngs_modulus_gpa": null, "mean_coordination": 2.84, "mean_bond_length_angstrom": 2.651, "formation_energy_ev_per_atom": -0.191, "refractive_index": 3.659, "tauc_gap_ev": 0.768, "bulk_modulus_gpa": null, "shear_modulus_gpa": null, "hse06_gap_between_levels_at_gamma_ev": 0.45, "failures": ["It gave no response to a field. As VASP had left it, its gap in r²SCAN is under 0.25 eV, which is too narrow for a finite field."], "structure_from_the_learned_potential": {"cubic_cell_side_angstrom": 14.916, "positions_angstrom": {"Ga": [[5.986, 10.038, 5.408], [4.949, 4.963, 3.552], [2.469, 7.913, 5.09], [5.047, 10.119, 10.493], [6.73, 2.086, 9.012], [1.879, 12.395, 2.927], [6.341, 0.477, 12.323], [9.349, 2.995, 1.655], [0.32, 13.274, 11.997], [11.154, 4.671, 13.22], [13.765, 13.673, 4.204], [7.866, 10.054, 8.639], [2.836, 3.434, 0.52], [8.194, 3.423, 13.041], [14.194, 10.191, 4.925], [12.329, 11.045, 8.206], [10.646, 6.695, 1.544], [10.435, 2.98, 9.901], [12.555, 4.725, 7.265], [14.429, 7.786, 8.041], [14.663, 14.253, 0.3], [7.683, 12.138, 12.928], [3.071, 6.893, 9.777], [2.197, 6.954, 1.225], [2.516, 1.859, 11.443], [3.475, 7.98, 12.913]], "Se": [[0.001, 12.291, 5.919], [6.481, 2.713, 11.444], [0.094, 8.003, 5.6], [6.055, 4.102, 7.88], [1.194, 12.705, 14.114], [1.459, 7.786, 14.048], [0.54, 14.492, 2.65], [2.829, 9.142, 10.773], [4.15, 5.41, 1.207]], "Te": [[11.512, 4.264, 4.658], [11.93, 7.109, 7.883], [8.136, 6.557, 0.794], [8.542, 14.057, 11.324], [14.889, 10.542, 2.396], [8.867, 11.413, 0.984], [12.626, 13.75, 8.939], [3.036, 2.504, 8.963], [5.621, 8.893, 14.062], [8.952, 9.77, 3.144], [8.345, 5.082, 7.33], [14.557, 4.476, 5.54], [0.804, 3.405, 2.202], [5.629, 2.503, 4.141], [14.403, 10.006, 9.353], [10.967, 0.972, 1.906], [3.013, 8.93, 2.775], [3.726, 9.528, 6.822], [8.826, 6.024, 12.986], [8.683, 3.634, 4.129], [12.289, 13.12, 0.031], [3.907, 12.383, 1.27], [2.049, 4.08, 12.908], [13.139, 5.772, 12.025], [3.287, 5.495, 5.542], [0.896, 5.808, 9.094], [12.674, 12.759, 11.662], [6.054, 9.047, 2.969], [9.356, 5.363, 9.851], [7.595, 14.373, 14.41], [8.133, 8.991, 6.349], [0.121, 1.81, 6.061], [3.647, 0.979, 0.693], [12.287, 8.474, 0.565], [10.499, 2.21, 12.441], [14.897, 1.01, 11.599], [4.249, 5.609, 11.853], [11.717, 10.536, 5.712], [0.505, 14.548, 8.671], [9.104, 1.492, 8.096], [1.877, 12.609, 10.004], [9.333, 10.225, 13.42], [6.675, 8.059, 10.16], [10.128, 10.67, 9.795], [11.098, 6.998, 4.111], [12.851, 2.888, 9.017], [5.961, 11.873, 8.833], [2.692, 12.468, 5.475], [6.1, 13.327, 2.678], [7.266, 6.247, 3.789], [3.277, 1.301, 3.496], [12.143, 12.167, 2.694], [5.123, 11.329, 12.841], [3.843, 14.822, 12.58], [12.332, 8.292, 12.742], [9.378, 13.485, 8.677], [5.803, 12.671, 5.357], [9.925, 14.04, 3.626], [12.538, 0.581, 5.6], [14.525, 1.836, 14.298], [4.803, 0.405, 8.583], [14.855, 5.985, 2.1], [11.581, 4.289, 0.87], [5.0, 7.099, 7.872], [7.117, 2.842, 0.397]]}}, "structure_relaxed_by_dft": {"cubic_cell_side_angstrom": 14.99, "positions_angstrom": {"Ga": [[5.923, 10.108, 5.346], [4.986, 5.007, 3.608], [2.443, 7.972, 5.172], [5.115, 10.13, 10.515], [6.779, 2.134, 9.085], [1.807, 12.572, 3.0], [6.459, 0.491, 12.41], [9.377, 3.094, 1.691], [0.329, 13.308, 12.148], [11.261, 4.701, 13.197], [13.709, 13.792, 4.276], [7.846, 10.108, 8.604], [3.096, 3.521, 0.282], [8.3, 3.507, 13.073], [14.252, 10.319, 5.029], [12.344, 11.011, 8.214], [11.028, 6.67, 1.573], [10.488, 2.919, 9.95], [12.624, 4.622, 7.356], [14.486, 7.799, 8.039], [14.582, 14.26, 0.408], [7.861, 12.249, 13.035], [3.103, 6.956, 9.724], [2.286, 6.968, 1.191], [2.589, 1.919, 11.471], [3.522, 8.006, 12.924]], "Se": [[14.909, 12.457, 6.014], [6.562, 2.73, 11.525], [0.075, 8.097, 5.603], [6.138, 4.161, 7.923], [1.02, 12.696, 14.315], [1.52, 7.792, 14.1], [0.39, 14.619, 2.715], [2.879, 9.177, 10.813], [4.257, 5.502, 1.19]], "Te": [[11.611, 4.082, 4.736], [12.019, 7.054, 7.814], [8.576, 7.056, 0.664], [8.663, 14.124, 11.378], [14.899, 10.693, 2.504], [8.451, 11.387, 1.199], [12.705, 13.711, 9.054], [3.044, 2.484, 8.965], [5.691, 8.885, 14.078], [8.931, 9.255, 2.817], [8.431, 5.165, 7.412], [14.569, 4.235, 5.584], [0.894, 3.292, 1.813], [5.589, 2.514, 3.977], [14.433, 10.008, 9.331], [10.936, 1.03, 1.967], [2.9, 9.0, 2.822], [3.742, 9.57, 6.871], [8.963, 6.108, 12.951], [8.655, 3.687, 4.187], [12.168, 13.24, 0.214], [3.789, 12.507, 1.296], [2.163, 4.21, 12.813], [13.244, 5.812, 11.996], [3.293, 5.552, 5.58], [0.951, 5.834, 9.001], [12.77, 12.765, 11.718], [5.785, 8.967, 2.988], [9.549, 5.355, 9.887], [7.703, 14.498, 14.503], [8.184, 9.269, 6.248], [0.037, 1.587, 6.194], [3.624, 0.999, 0.585], [12.67, 8.424, 0.536], [10.559, 2.212, 12.502], [0.052, 0.997, 11.692], [4.347, 5.666, 11.783], [11.735, 10.454, 5.723], [0.567, 14.604, 8.869], [9.121, 1.455, 8.184], [1.974, 12.705, 10.215], [9.6, 10.491, 13.81], [6.711, 8.064, 10.108], [10.106, 10.722, 9.793], [11.391, 6.829, 4.185], [12.925, 2.833, 9.143], [5.965, 11.916, 8.872], [2.604, 12.65, 5.537], [5.936, 13.555, 2.723], [7.273, 6.222, 3.938], [3.034, 1.621, 3.452], [12.015, 12.282, 2.832], [5.325, 11.329, 12.886], [3.931, 0.013, 12.676], [12.376, 8.278, 12.805], [9.429, 13.472, 8.737], [5.678, 12.747, 5.346], [9.904, 14.315, 3.832], [12.382, 0.535, 5.679], [14.385, 1.729, 14.396], [4.861, 0.439, 8.688], [0.172, 5.872, 2.268], [11.665, 4.248, 0.778], [5.045, 7.13, 7.818], [7.191, 3.092, 0.374]]}}, "structure_as_vasp_had_left_it": {"cubic_cell_side_angstrom": 15.001, "positions_angstrom": {"Ga": [[5.933, 10.123, 5.349], [4.99, 5.011, 3.613], [2.446, 7.986, 5.175], [5.12, 10.135, 10.528], [6.781, 2.132, 9.091], [1.821, 12.588, 3.004], [6.457, 0.487, 12.42], [9.382, 3.092, 1.697], [0.329, 13.312, 12.15], [11.261, 4.712, 13.203], [13.731, 13.805, 4.274], [7.846, 10.111, 8.614], [3.08, 3.52, 0.287], [8.306, 3.507, 13.077], [14.27, 10.334, 5.043], [12.352, 11.019, 8.22], [11.019, 6.668, 1.577], [10.5, 2.92, 9.954], [12.639, 4.619, 7.357], [14.496, 7.803, 8.047], [14.612, 14.28, 0.398], [7.851, 12.261, 13.059], [3.103, 6.965, 9.732], [2.279, 6.967, 1.191], [2.601, 1.913, 11.47], [3.52, 8.007, 12.933]], "Se": [[14.933, 12.476, 6.021], [6.561, 2.73, 11.534], [0.076, 8.104, 5.609], [6.134, 4.171, 7.945], [1.041, 12.714, 14.319], [1.514, 7.793, 14.109], [0.405, 14.635, 2.714], [2.876, 9.187, 10.823], [4.253, 5.499, 1.194]], "Te": [[11.623, 4.077, 4.738], [12.03, 7.054, 7.817], [8.563, 7.051, 0.663], [8.669, 14.135, 11.4], [14.921, 10.701, 2.511], [8.468, 11.404, 1.203], [12.71, 13.72, 9.055], [3.053, 2.49, 8.963], [5.69, 8.888, 14.091], [8.924, 9.254, 2.817], [8.428, 5.172, 7.424], [14.594, 4.229, 5.591], [0.871, 3.289, 1.812], [5.596, 2.522, 4.016], [14.434, 10.01, 9.346], [10.94, 1.021, 1.952], [2.893, 9.007, 2.816], [3.742, 9.593, 6.873], [8.956, 6.114, 12.951], [8.66, 3.686, 4.199], [12.196, 13.255, 0.206], [3.813, 12.506, 1.305], [2.157, 4.205, 12.818], [13.249, 5.828, 12.008], [3.293, 5.563, 5.588], [0.949, 5.839, 9.019], [12.773, 12.779, 11.729], [5.792, 8.974, 2.99], [9.574, 5.365, 9.893], [7.703, 14.517, 14.522], [8.197, 9.286, 6.252], [0.045, 1.579, 6.199], [3.637, 1.005, 0.594], [12.659, 8.436, 0.547], [10.57, 2.213, 12.51], [0.06, 0.99, 11.681], [4.349, 5.667, 11.792], [11.747, 10.463, 5.722], [0.574, 14.611, 8.873], [9.128, 1.455, 8.189], [1.978, 12.701, 10.217], [9.6, 10.501, 13.817], [6.715, 8.066, 10.119], [10.113, 10.726, 9.803], [11.399, 6.832, 4.189], [12.94, 2.832, 9.151], [5.967, 11.924, 8.882], [2.624, 12.666, 5.544], [5.938, 13.6, 2.73], [7.276, 6.231, 3.955], [3.047, 1.619, 3.444], [12.058, 12.275, 2.823], [5.312, 11.337, 12.904], [3.932, 0.001, 12.679], [12.375, 8.295, 12.822], [9.433, 13.475, 8.754], [5.694, 12.768, 5.354], [9.929, 14.328, 3.843], [12.381, 0.528, 5.665], [14.412, 1.743, 14.4], [4.864, 0.436, 8.68], [0.156, 5.877, 2.264], [11.671, 4.249, 0.775], [5.042, 7.141, 7.819], [7.197, 3.103, 0.373]]}}, "notes_on_the_results": {"why_null": "Values of youngs_modulus_gpa, bulk_modulus_gpa and shear_modulus_gpa that aren't known to be sound are left out."}, "run_times": ["melt and quench on a learned NEP in LAMMPS, and an anneal on PET-MAD-S 1.6, 6 runs (100 atoms): 1,033 to 1,137 s each on 4 vCPUs (AMD EPYC).", "r²SCAN+rVV10 relaxation in our DFT code, 6 runs (100 atoms): 105 to 266 s each on 8 vCPUs (AMD EPYC, Intel Xeon).", "r²SCAN optical spectrum and HSE06 levels in our DFT code, 6 runs (100 atoms): 128 to 239 s each on 16 vCPUs (AMD EPYC, Intel Xeon)."]}